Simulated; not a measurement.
{"formula": "C8H7IO4", "space_group": "Fdd2", "property": "electric field gradients and quadrupole couplings", "method": {"name": "r²SCAN+rVV10", "program": "dft", "known_error": "In our tests on 74 crystals, 83 quadrupole couplings of various elements lay typically 10% from the measured ones, and within 25% four times in five, though small ones can be far off."}, "notes": ["The gradients are for atoms at rest. Vzz is the tensor's principal value of largest size. A coupling is the size of eQVzz/h, for the isotope's tabulated quadrupole moment Q (Stone, IAEA, INDC(NDS)-0833, 2021). A site's number counts its element's sites in the structure's order.", "Spin–orbit coupling is left out, which can move the gradients at and beside I. In our tests it moved some heavy elements' by next to nothing, and Bi's in Bi₂Se₃ by over half.", "Our tests had no ²H. Where water or a CH₃, NH₃ or NH₄ group turns, a measured coupling is an average, and can be far smaller.", "The remaining notes are on the crystal's structure and ground state.", "In a crystal of molecules, the gap in r²SCAN+rVV10 was typically 35 to 45% narrower than by G₀W₀ in our tests."], "caution": "Some of these results are doubtful; see the notes after them.", "values": {"sites": {"C1": {"Vzz_1e21_V_per_m2": -3.92, "asymmetry": 0.19}, "C2": {"Vzz_1e21_V_per_m2": 2.29, "asymmetry": 0.97}, "C3": {"Vzz_1e21_V_per_m2": -4.77, "asymmetry": 0.65}, "C4": {"Vzz_1e21_V_per_m2": 1.09, "asymmetry": 0.48}, "C5": {"Vzz_1e21_V_per_m2": 4.6, "asymmetry": 0.16}, "C6": {"Vzz_1e21_V_per_m2": -3.97, "asymmetry": 0.64}, "C7": {"Vzz_1e21_V_per_m2": 3.3, "asymmetry": 0.66}, "C8": {"Vzz_1e21_V_per_m2": 2.64, "asymmetry": 0.83}, "H1": {"Vzz_1e21_V_per_m2": 2.55, "asymmetry": 0.06, "isotope": "2H", "quadrupole_coupling_size_MHz": 0.176, "highest_NQR_line_MHz": 0.135}, "H2": {"Vzz_1e21_V_per_m2": 2.57, "asymmetry": 0.11, "isotope": "2H", "quadrupole_coupling_size_MHz": 0.177, "highest_NQR_line_MHz": 0.138}, "H3": {"Vzz_1e21_V_per_m2": 2.79, "asymmetry": 0.04, "isotope": "2H", "quadrupole_coupling_size_MHz": 0.193, "highest_NQR_line_MHz": 0.147}, "H4": {"Vzz_1e21_V_per_m2": 2.74, "asymmetry": 0.03, "isotope": "2H", "quadrupole_coupling_size_MHz": 0.189, "highest_NQR_line_MHz": 0.144}, "H5": {"Vzz_1e21_V_per_m2": 2.77, "asymmetry": 0.03, "isotope": "2H", "quadrupole_coupling_size_MHz": 0.191, "highest_NQR_line_MHz": 0.145}, "H6": {"Vzz_1e21_V_per_m2": 2.44, "asymmetry": 0.06, "isotope": "2H", "quadrupole_coupling_size_MHz": 0.168, "highest_NQR_line_MHz": 0.129}, "H7": {"Vzz_1e21_V_per_m2": 2.69, "asymmetry": 0.03, "isotope": "2H", "quadrupole_coupling_size_MHz": 0.186, "highest_NQR_line_MHz": 0.141}, "O1": {"Vzz_1e21_V_per_m2": 16.4, "asymmetry": 0.41, "isotope": "17O", "quadrupole_coupling_size_MHz": 10.1, "highest_NQR_line_MHz": 2.95}, "O2": {"Vzz_1e21_V_per_m2": 14.5, "asymmetry": 0.69, "isotope": "17O", "quadrupole_coupling_size_MHz": 8.96, "highest_NQR_line_MHz": 2.49}, "O3": {"Vzz_1e21_V_per_m2": -17.7, "asymmetry": 0.27, "isotope": "17O", "quadrupole_coupling_size_MHz": 11.0, "highest_NQR_line_MHz": 3.25}, "O4": {"Vzz_1e21_V_per_m2": -14.2, "asymmetry": 0.04, "isotope": "17O", "quadrupole_coupling_size_MHz": 8.77, "highest_NQR_line_MHz": 2.63}, "I": {"Vzz_1e21_V_per_m2": 118, "asymmetry": 0.09, "Vzz_axis": "towards a neighbouring C", "isotope": "127I", "quadrupole_coupling_size_MHz": 1967, "highest_NQR_line_MHz": 589}}}, "structure": {"cell": {"a": 26.549, "b": 33.314, "c": 4.065}, "sites": [["C", "16b", 0.0094, 0.1677, 0.0015], ["C", "16b", 0.021, 0.1343, 0.1739], ["C", "16b", 0.0491, 0.2885, 0.25], ["C", "16b", 0.0647, 0.0086, 0.9285], ["C", "16b", 0.0733, 0.124, 0.2303], ["C", "16b", 0.0999, 0.2385, 0.4416], ["C", "16b", 0.1007, 0.2937, 0.1147], ["C", "16b", 0.1193, 0.0148, 0.9794], ["H", "16b", 0.019, 0.2847, 0.0697], ["H", "16b", 0.0387, 0.1865, 0.8934], ["H", "16b", 0.045, 0.0097, 0.1645], ["H", "16b", 0.0494, 0.0319, 0.7691], ["H", "16b", 0.0572, 0.479, 0.3227], ["H", "16b", 0.1006, 0.1451, 0.1169], ["H", "16b", 0.1106, 0.3184, 0.9549], ["O", "16b", 0.0386, 0.3219, 0.4557], ["O", "16b", 0.0512, 0.2531, 0.4479], ["O", "16b", 0.0875, 0.0951, 0.3882], ["O", "16b", 0.1109, 0.2087, 0.5941], ["I", "16b", 0.0354, 0.4039, 0.8445]], "relaxed_in": "r²SCAN+rVV10", "starting_structure": "a measured one from the Crystallography Open Database"}, "ground_state": {"method": "r²SCAN+rVV10", "program": "dft", "energy_above_hull_meV_per_atom": 310, "magnetic_order": "none"}, "notes_on_the_results": {"notes": ["Among the atoms of I, Vzz lies along 4 different directions.", "By Löwdin's projections, I's p orbital along the axis of Vzz holds 1.06 electrons, and the two across it 1.94 each on average. These counts move charge from anions to cations, so they compare only between sites with like neighbours, and to about 0.03 electron. In our tests such counts followed large changes of a gradient, but not always those of about 10%.", "Where the asymmetry is near 1, Vzz's sign and axis say little."]}, "run_times": {"this_property": ["r²SCAN+rVV10 single point with electric field gradients (80 atoms, 81 k-points): 1.8 min on 16 vCPUs (Intel Xeon).", "r²SCAN+rVV10 single point (80 atoms, 81 k-points): 2.2 min on 16 vCPUs (Intel Xeon).", "Together these used 64 vCPU-minutes."]}}